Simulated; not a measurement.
{"formula": "La4AuSn8", "space_group": "Pmm2", "property": "plasma frequency and Fermi velocity", "method": {"name": "r²SCAN", "program": "The DFT code and BoltzTraP2 26.3.1", "known_error": "In our tests on 28 metals, its plasma frequencies missed the measured ones by 13% in the median and were mostly too high, most of all in the magnets Fe and FeSn, at 1.7 and 2.6 times the measured."}, "notes": ["BoltzTraP2 interpolated the bands from 285 irreducible k-points. The sums over the Fermi surface are at 300 K, without spin–orbit coupling. The plasma frequency is Drude's, unscreened. All electrons are taken to have one mean free path λ, which isn't calculated. Correlations that make electrons heavier are left out."], "values": {"plasma_frequency_eV": 3.25, "rms_fermi_velocity_1e5_m_per_s": 5.74, "resistivity_times_mean_free_path_1e-16_ohm_m2": 30.0, "lowest_plasma_frequency_eV": 1.16, "highest_plasma_frequency_eV": 4.18, "resistivity_times_mean_free_path_along_best_axis_1e-16_ohm_m2": 18.5, "resistivity_times_mean_free_path_along_worst_axis_1e-16_ohm_m2": 135}, "structure": {"cell": {"a": 4.457, "b": 4.544, "c": 18.655}, "sites": [["La", "1a", 0, 0, 0], ["La", "1b", 0, 0.5, 0.4854], ["La", "1c", 0.5, 0, 0.2053], ["La", "1d", 0.5, 0.5, 0.6982], ["Au", "1a", 0, 0, 0.7703], ["Sn", "1a", 0, 0, 0.349], ["Sn", "1a", 0, 0, 0.6273], ["Sn", "1b", 0, 0.5, 0.1555], ["Sn", "1b", 0, 0.5, 0.8608], ["Sn", "1c", 0.5, 0, 0.5298], ["Sn", "1c", 0.5, 0, 0.8611], ["Sn", "1d", 0.5, 0.5, 0.0548], ["Sn", "1d", 0.5, 0.5, 0.342]], "relaxed_in": "r²SCAN", "starting_structure": "a calculated one from the Alexandria database"}, "ground_state": {"method": "r²SCAN", "program": "dft", "energy_above_hull_meV_per_atom": 24, "magnetic_order": "none"}, "notes_on_the_results": {"notes": ["The plasma frequency is 4.18 eV along a, 3.60 along b and 1.16 along c, with a root mean square of 3.25. On their own k-mesh, these sums have 0.36 states per eV and atom at the Fermi level.", "The resistivity times λ is 18.5 × 10⁻¹⁶ Ω m² along a, 26.0 along b and 135 along c, with a harmonic mean of 30.0."]}, "run_times": {"this_property": ["r²SCAN single point with band energies, 5 runs (13 atoms, 140 k-points): from 39 s (bands at 118 k-points) to 2.1 min (bands at 320 k-points) on 16 vCPUs (Intel Xeon), summing to 6.0 min.", "BoltzTraP2, band interpolation and Boltzmann transport, 3 runs (13 atoms, 7 bands): from 3 s (52 irreducible k-points) to 3 s (285 irreducible k-points) on 4 vCPUs (AMD EPYC), summing to 9 s.", "Together these used 97 vCPU-minutes."]}}